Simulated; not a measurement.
{"formula": "ScRhCuAu", "space_group": "Pmmm", "property": "electric field gradients and quadrupole couplings", "method": {"name": "r²SCAN", "program": "dft", "known_error": "These runs use's own PAW data, which differ from the ground state's."}, "notes": ["The gradients are for atoms at rest. Vzz is the tensor's principal value of largest size. A coupling is the size of eQVzz/h, for the isotope's tabulated quadrupole moment Q (Stone, IAEA, INDC(NDS)-0833, 2021).", "Spin–orbit coupling is left out, which can move the gradients at and beside Au. In our tests it moved some heavy elements' by next to nothing, and Bi's in Bi₂Se₃ by over half."], "caution": "Some of these results are doubtful; see the notes after them.", "values": {"sites": {"Sc": {"Vzz_1e21_V_per_m2": -1.29, "asymmetry": 0.58, "isotope": "45Sc", "quadrupole_coupling_size_MHz": 6.85, "highest_NQR_line_MHz": 1.42}, "Rh": {"Vzz_1e21_V_per_m2": -9.45, "asymmetry": 0.44}, "Cu": {"Vzz_1e21_V_per_m2": -2.74, "asymmetry": 0.43, "isotope": "63Cu", "quadrupole_coupling_size_MHz": 14.6, "highest_NQR_line_MHz": 7.5}, "Au": {"Vzz_1e21_V_per_m2": 18.6, "asymmetry": 0.28, "Vzz_axis": "along a", "isotope": "197Au", "quadrupole_coupling_size_MHz": 246, "highest_NQR_line_MHz": 125}}}, "structure": {"cell": {"a": 3.742, "b": 3.855, "c": 4.219}, "sites": [["Sc", "1a", 0, 0, 0], ["Rh", "1f", 0.5, 0.5, 0], ["Cu", "1g", 0, 0.5, 0.5], ["Au", "1d", 0.5, 0, 0.5]], "relaxed_in": "r²SCAN", "starting_structure": "a calculated one from the Alexandria database"}, "ground_state": {"method": "r²SCAN", "program": "dft", "energy_above_hull_meV_per_atom": 0, "magnetic_order": "none"}, "notes_on_the_results": {"notes": ["By Löwdin's projections in the DFT code, Au's d orbitals hold 9.60 electrons, and dxy + dx²−y² − (dxz + dyz)/2 − dz² is 0.00, with z along the axis of Vzz. These counts move charge from anions to cations, so they compare only between sites with like neighbours, and to about 0.03 electron. A positive imbalance makes Vzz more positive, but uneven p orbitals, which aren't counted, often outweigh it.", "The gradient at Au is less sure than the known error says. Those of linear gold(I) were 11 to 38% too small, and those of square-planar gold(III) up to 1.9 mm/s off, most of all where the measured one is near zero.", "At Sc, Rh and Cu, a coarser mesh of k-points may change the gradient by up to a quarter, or by 0.04 × 10²¹ V/m² where it is small."]}, "run_times": {"this_property": ["r²SCAN single point with electric field gradients (4 atoms, 15,960 k-points): 2.2 min on 4 vCPUs (Intel Xeon).", "r²SCAN single point with electric field gradients on a coarser k-mesh as a check (4 atoms, 6,300 k-points): 90 s on 4 vCPUs (Intel Xeon).", "r²SCAN single point (4 atoms, 3,432 k-points): 41 s on 4 vCPUs (AMD EPYC).", "Together these used 18 vCPU-minutes."]}}